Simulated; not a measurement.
{"series": "Guests making the same hops into vacancies of amorphous Ni₆₀Nb₄₀, in which only the guest changes", "guest": "Ge", "host": "amorphous Ni₆₀Nb₄₀", "what": "One Ge atom on a site of Nb or Ni, hopping into a vacancy of that site's element beside it. A real glass needn't diffuse by vacancies, which can close up, above all when it's warm.", "method": "Plane-wave PAW DFT in our DFT code, in neutral cells at the host's own lattice, with a Gaussian smearing of 0.1 eV and no vibrational terms. r²SCAN relaxed the atoms to about 0.025 eV/Å, and ran climbing-image elastic bands to 0.06, at the one k-point (¼, ¼, ¼) and without the program's default test that a top has only one unstable direction. Its energies are single points with a search for lower electronic states, on a shifted 2×2×2 mesh, with a smooth cutoff centred on 510 eV, and are extrapolated to no smearing. PBEsol and RPBE have the same structures, scaled to the host's volume in that functional, with no relaxation or search of their own, so a very low barrier can come out negative. They start from r²SCAN's state, or for a foreign guest from V to Ni afresh, with a moment on it.", "search": "The learned potential PET-MAD-S 1.6 tried 96 random vacancies, each with up to three of its nearest like atoms. 64 stayed open at both ends of a hop with a barrier, and each took its easiest such hop. r²SCAN ran 12 of them for the host's own atom, and these are among those that it confirmed. So they aren't a fair sample of all its sites, and probably favour that atom over a guest. A guest starts from that atom's band. The potential also relaxed three bowed paths for it, and r²SCAN ran the lowest that went another way, if that was about as low. Other neighbours' hops, and the vacancy's way back round the guest, weren't tried.", "definitions": "The substitution energy is that of exchanging a host atom for the guest, with both elements as reservoirs. It and the binding count from any lower state to which the host relaxed once its atom was put back (host_settled_by_eV). A vacancy's formation energy is against its own element too. The binding is positive where the guest makes the vacancy cheaper to form. The barrier is the path's top over its start. The activation over the host's own atom is the guest's barrier, less that atom's on the same hop and less the binding. An element's reference is its crystal, relaxed in each functional: diamond-type Ge; body-centred cubic Nb; face-centred cubic Ni (μB an atom: 0.7 in r²SCAN, 0.6 in PBEsol, 0.7 in RPBE). A rate is (kT/h) exp(−barrier/kT), with that prefactor assumed, for a guest that is already at the start. It ignores the hop back, and so is no rate of diffusion. Neighbours lie within 0.45 Å of the sum of the two covalent radii. Charges and volumes are Bader's, and are null where the program warned of unstable basins at or beside the guest, and for Be, whose charges proved erratic. Moments are Hirshfeld's, and in a host that is otherwise no magnet a small one on the cell alone may be an artefact. atoms_near lists those within 3.6 Å of the guest, by their x, y and z from it in Å. band is at the one k-point, and gives each image's distance of the guest from its start in Å, and its energy in eV. Of the other bands, an unfinished one was usually stopped as too high, so its top is no saddle, and one to no well ends under 0.05 eV below its top. band's_warnings are the program's own codes. estimated_change_at_a_relaxed_volume_eV comes from the pressures and the bulk modulus, and isn't included in any value.", "lab_check": "This missed its check. In 14 cases in glasses of metals alone, changes between guests in the main method's mean activation over the host's own atom were set against those in measured activation energies of diffusion (Hahn et al., 1987; Dörner and Mehrer, 1991; Sharma et al., 1994; Faupel et al., 2003). They were off by a mean of 0.28 eV, or 99% of their measured size, and 3 of the 6 over 0.3 eV had the right sign. No barrier, binding, substitution energy or vacancy's energy was checked by itself.", "known_errors": "Sites differ, and one guest's barriers in one host scatter by a median 60% of their mean. A missed path leaves a barrier too high. Twice as many bowed paths from another seed moved 48 barriers by a mean of 0.000 eV (0.0% of their mean size). Going from the one k-point to the mesh moved 1309 barriers of voids and vacancies by a mean of 0.05 eV (5% of their mean size), and a 3×3×3 mesh then moved 16 voids' barriers by a mean of 0.02 eV (1% of their mean size). VASP's r²SCAN, on the same structures, differed from 23 barriers by a mean of 0.005 eV (0.5% of their mean size). The test of a top's order left 13 voids' barriers unchanged, 12 of them in metallic glasses. Three more, in trial cells of nitrides, gave no comparison, as the repeat found a lower start. No larger cell was tried.", "the_host": {"cells": "3 periodic cells with no surface, chosen from four or five for a low energy and no strong Bragg peak, though so small a cell can be partly ordered or demixed. Learned potentials quenched them from the melt (NEP89, under 1 GPa, at about 1, 2 and 6 K/ps). The learned PET-MAD-S 1.6 annealed each briefly and kept whichever of 580 or more local disturbances, swaps of unlike atoms among them, lowered it, and r²SCAN relaxed it to about zero stress. Such a glass can still settle further, and a deposited film can be more porous, less pure or crystalline.", "atoms_in_a_cell": {"Nb": 40, "Ni": 60}, "in_r²SCAN_without_spin": {"density_g_cm3": 8.9, "one_cell's_rough_bulk_modulus_GPa": 210, "states_at_the_Fermi_level_per_eV_and_atom": 0.9, "mean_Bader_charges_e": {"Nb": 0.94, "Ni": -0.62}}}, "over_the_hops": {"on_Nb_sites": {"substitution_energy_eV": {"count": 2, "mean": {"r²SCAN": -0.16, "PBEsol": -0.29, "RPBE": -0.12}, "r²SCAN's_range": [-0.24, -0.09], "r²SCAN's_standard_error": 0.07, "methods'_agreement_beyond_0.05_eV": {"on_each_member's_sign": {"agree": 1, "disagree": 0, "too_close_to_tell": 1}, "on_each_pair's_order": {"agree": 1, "disagree": 0}}}, "binding_to_the_vacancy_eV": null, "barrier_eV": {"count": 1, "mean": {"r²SCAN": 0.24, "PBEsol": 0.27, "RPBE": 0.25}, "methods'_agreement_beyond_0.05_eV": {"on_each_member's_sign": {"agree": 1, "disagree": 0}}}, "activation_over_the_host's_own_atom_eV": null}, "on_Ni_sites": {"substitution_energy_eV": {"count": 2, "mean": {"r²SCAN": -0.34, "PBEsol": -0.38, "RPBE": -0.23}, "r²SCAN's_range": [-0.39, -0.3], "r²SCAN's_standard_error": 0.05, "methods'_agreement_beyond_0.05_eV": {"on_each_member's_sign": {"agree": 2, "disagree": 0}, "on_each_pair's_order": {"agree": 1, "disagree": 0}}}, "binding_to_the_vacancy_eV": {"count": 2, "mean": {"r²SCAN": 0.22, "PBEsol": 0.22, "RPBE": 0.2}, "r²SCAN's_range": [0.19, 0.24], "r²SCAN's_standard_error": 0.03, "methods'_agreement_beyond_0.05_eV": {"on_each_member's_sign": {"agree": 2, "disagree": 0}, "on_each_pair's_order": {"agree": 0, "disagree": 0, "too_close_to_tell": 1}}}, "barrier_eV": {"count": 2, "mean": {"r²SCAN": 0.2, "PBEsol": 0.16, "RPBE": 0.13}, "r²SCAN's_range": [0.15, 0.26], "r²SCAN's_standard_error": 0.06, "methods'_agreement_beyond_0.05_eV": {"on_each_member's_sign": {"agree": 2, "disagree": 0}, "on_each_pair's_order": {"agree": 1, "disagree": 0}}}, "activation_over_the_host's_own_atom_eV": {"count": 2, "mean": {"r²SCAN": -0.35, "PBEsol": -0.36, "RPBE": -0.3}, "r²SCAN's_range": [-0.46, -0.23], "r²SCAN's_standard_error": 0.11, "methods'_agreement_beyond_0.05_eV": {"on_each_member's_sign": {"agree": 2, "disagree": 0}, "on_each_pair's_order": {"agree": 1, "disagree": 0}}}}}, "hops": [{"hop": 1, "cell": 1, "between_sites_of": "Nb", "no_barrier": "Beside this guest, a host atom (Nb) moved into the vacancy, so the guest doesn't make this hop.", "no_binding": "The vacancy didn't stay open beside this guest.", "substitution_energy_eV": {"r²SCAN": -0.24, "PBEsol": -0.39, "RPBE": -0.19}, "barrier_of_the_host's_own_atom_eV": {"r²SCAN": 0.83, "PBEsol": 0.89, "RPBE": 0.91}, "vacancy's_formation_energy_with_no_guest_eV": {"r²SCAN": 2.83, "PBEsol": 2.92, "RPBE": 2.54}, "in_r²SCAN": {"with_no_vacancy": {"distance_from_the_site_Å": 0.1, "neighbours": {"Nb": {"count": 7, "shortest_Å": 2.79, "mean_Å": 2.89}, "Ni": {"count": 4, "shortest_Å": 2.66, "mean_Å": 2.8}}, "charge_e": -0.62, "volume_Å³": 18.1, "moment_μB": 0.0}, "at_the_start": {"neighbours": {"Nb": {"count": 8, "shortest_Å": 2.75, "mean_Å": 2.99}, "Ni": {"count": 4, "shortest_Å": 2.62, "mean_Å": 2.79}}, "charge_e": -0.58, "volume_Å³": 18.4, "moment_μB": 0.0, "atoms_near": "Ni 1.97 -0.60 1.63; Nb 0.06 1.03 -2.55; Nb -0.33 -2.02 1.90; Ni 1.40 -2.44 -0.06; Ni 0.39 -1.77 -2.19; Ni 2.17 1.81 -0.50; Nb -2.87 -0.46 0.26; Ni -1.80 -0.62 -2.26; Nb 2.68 -0.49 -1.20; Ni -2.20 1.62 -1.17; Nb 1.32 1.95 1.88; Nb -1.88 1.91 1.53; Nb -1.28 -2.75 -0.65; Ni 0.17 0.27 3.22; Nb -0.27 3.24 -0.22"}}}, {"hop": 2, "cell": 1, "between_sites_of": "Nb", "no_binding": "The guest's places with and without the vacancy are 1.1 Å apart, so the difference between two sites might count as binding.", "barrier_eV": {"r²SCAN": 0.24, "PBEsol": 0.27, "RPBE": 0.25}, "end_over_start_eV": {"r²SCAN": -0.2, "PBEsol": -0.18, "RPBE": -0.15}, "substitution_energy_eV": {"r²SCAN": -0.09, "PBEsol": -0.19, "RPBE": -0.05}, "barrier_of_the_host's_own_atom_eV": {"r²SCAN": 0.77, "PBEsol": 0.83, "RPBE": 0.78}, "vacancy's_formation_energy_with_no_guest_eV": {"r²SCAN": 2.2, "PBEsol": 2.27, "RPBE": 2.02}, "log10_of_the_hop's_rate_per_s": {"100 °C": {"r²SCAN": 9.6, "PBEsol": 9.2, "RPBE": 9.5, "spread": 0.4}, "400 °C": {"r²SCAN": 11.3, "PBEsol": 11.1, "RPBE": 11.3, "spread": 0.2}}, "in_r²SCAN": {"with_no_vacancy": {"distance_from_the_site_Å": 0.3, "neighbours": {"Nb": {"count": 5, "shortest_Å": 2.71, "mean_Å": 3.02}, "Ni": {"count": 7, "shortest_Å": 2.35, "mean_Å": 2.54}}, "charge_e": -0.2, "volume_Å³": 15.6, "moment_μB": 0.0}, "at_the_start": {"neighbours": {"Nb": {"count": 3, "shortest_Å": 2.76, "mean_Å": 2.85}, "Ni": {"count": 6, "shortest_Å": 2.35, "mean_Å": 2.48}}, "charge_e": -0.15, "volume_Å³": 15.8, "moment_μB": 0.0, "atoms_near": "Ni -0.05 -1.69 -1.64; Ni 1.33 0.00 2.00; Ni 1.33 0.52 -2.03; Ni -1.05 -0.31 2.23; Ni 1.93 -1.53 -0.37; Ni -1.65 -1.99 0.56; Nb -2.74 0.31 0.12; Nb 2.74 0.87 0.10; Nb -0.63 2.23 1.75; Ni 0.76 2.82 -0.29; Ni -1.66 2.70 -0.50; Ni -2.39 -1.23 -1.86; Ni -0.70 0.11 -3.26"}, "at_the_top": {"neighbours": {"Nb": {"count": 2, "shortest_Å": 3.01, "mean_Å": 3.09}, "Ni": {"count": 5, "shortest_Å": 2.27, "mean_Å": 2.32}}, "charge_e": 0.07, "volume_Å³": 16.5, "moment_μB": 0.0, "atoms_near": "Ni -1.18 0.58 1.85; Ni 1.94 -0.70 -0.98; Ni -0.12 -0.76 -2.17; Ni 1.25 1.04 1.68; Ni -2.04 -1.25 0.43; Nb -2.75 1.18 -0.36; Ni 1.22 1.40 -2.49; Nb 2.60 1.76 -0.38; Ni 0.62 -3.03 -0.89; Ni -2.46 -0.32 -2.32; Nb -0.67 3.09 1.25; Ni 3.25 -0.42 1.03; Ni -0.86 -3.26 1.12; Nb -0.64 -1.52 3.16; Nb -1.75 -2.72 -1.56"}, "moving_most_across_the_top": "the guest", "at_the_end": {"neighbours": {"Nb": {"count": 4, "shortest_Å": 2.95, "mean_Å": 3.13}, "Ni": {"count": 7, "shortest_Å": 2.32, "mean_Å": 2.42}}, "charge_e": -0.04, "volume_Å³": 15.1, "moment_μB": 0.0}, "jump_Å": 2.16, "neighbours_left_behind": 4, "other_atoms_that_moved_over_1_Å": [], "band": [[0.0, 0.0], [0.2, 0.03], [0.6, 0.14], [1.0, 0.22], [1.5, 0.1], [1.9, -0.14], [2.2, -0.24]], "moved_with_spin": false, "rise_in_the_cell's_pressure_from_start_to_top_GPa": 0.45, "estimated_change_at_a_relaxed_volume_eV": {"barrier": 0.03}}}, {"hop": 3, "cell": 2, "between_sites_of": "Ni", "barrier_eV": {"r²SCAN": 0.15, "PBEsol": 0.11, "RPBE": 0.08}, "end_over_start_eV": {"r²SCAN": -0.74, "PBEsol": -0.79, "RPBE": -0.71}, "substitution_energy_eV": {"r²SCAN": -0.39, "PBEsol": -0.43, "RPBE": -0.27}, "binding_to_the_vacancy_eV": {"r²SCAN": 0.24, "PBEsol": 0.23, "RPBE": 0.2}, "activation_over_the_host's_own_atom_eV": {"r²SCAN": -0.46, "PBEsol": -0.48, "RPBE": -0.42}, "barrier_of_the_host's_own_atom_eV": {"r²SCAN": 0.36, "PBEsol": 0.36, "RPBE": 0.3}, "vacancy's_formation_energy_with_no_guest_eV": {"r²SCAN": 2.02, "PBEsol": 2.16, "RPBE": 1.91}, "log10_of_the_hop's_rate_per_s": {"100 °C": {"r²SCAN": 10.9, "PBEsol": 11.4, "RPBE": 11.8, "spread": 0.9}, "400 °C": {"r²SCAN": 12.0, "PBEsol": 12.3, "RPBE": 12.6, "spread": 0.6}}, "in_r²SCAN": {"with_no_vacancy": {"distance_from_the_site_Å": 0.1, "neighbours": {"Nb": {"count": 5, "shortest_Å": 2.62, "mean_Å": 2.76}, "Ni": {"count": 5, "shortest_Å": 2.34, "mean_Å": 2.44}}, "charge_e": -0.6, "volume_Å³": 15.7, "moment_μB": 0.0}, "at_the_start": {"neighbours": {"Nb": {"count": 5, "shortest_Å": 2.65, "mean_Å": 2.77}, "Ni": {"count": 4, "shortest_Å": 2.27, "mean_Å": 2.43}}, "charge_e": -0.62, "volume_Å³": 17.3, "moment_μB": 0.0, "atoms_near": "Ni 1.69 0.58 1.41; Ni -1.36 1.21 -1.61; Ni 2.29 0.35 -0.91; Ni 0.76 2.16 -1.06; Nb 0.46 -0.98 -2.42; Nb -1.42 -2.29 -0.11; Nb -2.43 0.76 0.88; Nb -0.43 -1.34 2.50; Nb 0.14 2.66 1.22; Ni -0.41 1.15 2.97; Nb -2.41 -0.76 -2.48"}, "at_the_top": {"neighbours": {"Nb": {"count": 4, "shortest_Å": 2.6, "mean_Å": 2.74}, "Ni": {"count": 3, "shortest_Å": 2.22, "mean_Å": 2.39}}, "charge_e": -0.47, "volume_Å³": 17.3, "moment_μB": 0.0, "atoms_near": "Ni 1.23 1.25 1.37; Ni 1.97 0.94 -0.97; Ni -1.47 1.50 -1.49; Nb 0.03 -0.44 -2.56; Nb -1.94 -1.72 -0.19; Nb -0.86 -0.83 2.48; Ni 0.44 2.75 -0.99; Nb -2.63 1.27 0.77; Ni 2.90 -0.70 1.05; Ni 0.34 -2.90 -1.50; Ni -0.87 1.71 2.89; Nb 2.70 -1.39 -1.71; Nb -0.27 3.29 1.21"}, "moving_most_across_the_top": "the guest", "at_the_end": {"neighbours": {"Nb": {"count": 5, "shortest_Å": 2.68, "mean_Å": 2.79}, "Ni": {"count": 6, "shortest_Å": 2.41, "mean_Å": 2.55}}, "charge_e": -0.56, "volume_Å³": 16.3, "moment_μB": 0.0}, "jump_Å": 2.04, "neighbours_left_behind": 4, "other_atoms_that_moved_over_1_Å": [], "band": [[0.0, 0.0], [0.3, 0.09], [0.7, 0.2], [1.0, 0.13], [1.6, -0.3], [2.0, -0.63], [2.0, -0.66]], "moved_with_spin": false, "rise_in_the_cell's_pressure_from_start_to_top_GPa": -0.07, "estimated_change_at_a_relaxed_volume_eV": {"barrier": 0.0}}}, {"hop": 4, "cell": 3, "between_sites_of": "Ni", "barrier_eV": {"r²SCAN": 0.26, "PBEsol": 0.21, "RPBE": 0.19}, "end_over_start_eV": {"r²SCAN": -0.81, "PBEsol": -0.84, "RPBE": -0.7}, "substitution_energy_eV": {"r²SCAN": -0.3, "PBEsol": -0.33, "RPBE": -0.18}, "binding_to_the_vacancy_eV": {"r²SCAN": 0.19, "PBEsol": 0.21, "RPBE": 0.21}, "activation_over_the_host's_own_atom_eV": {"r²SCAN": -0.23, "PBEsol": -0.25, "RPBE": -0.19}, "barrier_of_the_host's_own_atom_eV": {"r²SCAN": 0.3, "PBEsol": 0.25, "RPBE": 0.17}, "vacancy's_formation_energy_with_no_guest_eV": {"r²SCAN": 1.45, "PBEsol": 1.59, "RPBE": 1.39}, "log10_of_the_hop's_rate_per_s": {"100 °C": {"r²SCAN": 9.4, "PBEsol": 10.0, "RPBE": 10.3, "spread": 0.9}, "400 °C": {"r²SCAN": 11.2, "PBEsol": 11.6, "RPBE": 11.7, "spread": 0.5}}, "in_r²SCAN": {"with_no_vacancy": {"distance_from_the_site_Å": 0.1, "neighbours": {"Nb": {"count": 7, "shortest_Å": 2.59, "mean_Å": 2.79}, "Ni": {"count": 3, "shortest_Å": 2.29, "mean_Å": 2.38}}, "charge_e": -0.72, "volume_Å³": 16.3, "moment_μB": 0.0}, "at_the_start": {"neighbours": {"Nb": {"count": 6, "shortest_Å": 2.6, "mean_Å": 2.72}, "Ni": {"count": 3, "shortest_Å": 2.3, "mean_Å": 2.49}}, "charge_e": -0.76, "volume_Å³": 17.5, "moment_μB": 0.0, "atoms_near": "Ni -0.69 -0.72 2.07; Ni 2.14 -0.66 -1.18; Nb 0.01 -2.07 -1.59; Nb -0.19 1.81 -1.89; Ni -2.20 0.24 -1.46; Nb 0.06 1.82 1.98; Nb 1.91 -0.75 1.82; Nb 2.25 1.65 -0.22; Nb -2.41 -1.46 0.34; Nb -0.14 -3.11 1.05"}, "at_the_top": {"neighbours": {"Nb": {"count": 6, "shortest_Å": 2.56, "mean_Å": 2.83}, "Ni": {"count": 2, "shortest_Å": 2.25, "mean_Å": 2.29}}, "charge_e": -0.61, "volume_Å³": 17.6, "moment_μB": 0.0, "atoms_near": "Ni -0.01 -1.26 1.87; Ni -1.62 -0.28 -1.65; Nb 0.87 1.42 1.94; Nb 0.52 1.34 -2.14; Nb -1.88 -2.03 0.21; Nb 0.65 -2.31 -1.50; Ni -1.67 2.24 -0.98; Nb 2.47 -1.14 1.49; Nb 2.86 1.16 -0.45; Nb -2.07 0.27 2.58; Ni -3.39 0.01 0.22; Ni 2.89 -1.14 -1.39; Ni 1.27 3.22 0.05"}, "moving_most_across_the_top": "the guest", "at_the_end": {"neighbours": {"Nb": {"count": 4, "shortest_Å": 2.63, "mean_Å": 2.78}, "Ni": {"count": 6, "shortest_Å": 2.28, "mean_Å": 2.41}}, "charge_e": -0.4, "volume_Å³": 14.8, "moment_μB": 0.0}, "jump_Å": 2.51, "neighbours_left_behind": 4, "other_atoms_that_moved_over_1_Å": [], "band": [[0.0, 0.0], [0.4, 0.15], [0.8, 0.27], [1.5, -0.01], [2.1, -0.45], [2.3, -0.65], [2.5, -0.74]], "moved_with_spin": false, "rise_in_the_cell's_pressure_from_start_to_top_GPa": -0.04, "estimated_change_at_a_relaxed_volume_eV": {"barrier": 0.0}}}], "run_times": ["r²SCAN relaxations and elastic bands in our DFT code, for a hop into a vacancy, 4 runs (99 atoms): 28 to 43 s each on one H200.", "searches for lower electronic states, and single points in r²SCAN, PBEsol and RPBE, in our DFT code, 7 runs (99 to 100 atoms): 40 to 126 s each on one H200.", "a search for paths on the learned potential PET-MAD-S 1.6, 4 runs (99 atoms): 415 to 708 s each on 4 vCPUs (AMD EPYC, Intel Xeon).", "r²SCAN relaxations and elastic bands in our DFT code, for a hop into a vacancy, 4 runs (99 atoms): 22 to 55 s each on one H100.", "searches for lower electronic states, and single points in r²SCAN, PBEsol and RPBE, in our DFT code, 8 runs (99 to 100 atoms): 40 to 139 s each on one H100.", "r²SCAN relaxations in our DFT code, of a guest on the host's site, 4 runs (100 atoms): 176 to 221 s each on 8 vCPUs (AMD EPYC 9755).", "r²SCAN relaxation of an element's crystal in our DFT code, 3 runs (1 to 2 atoms): 7 to 9 s each on 8 vCPUs (AMD EPYC).", "PBEsol relaxation of an element's crystal in our DFT code, 3 runs (1 to 2 atoms): 6 to 7 s each on 8 vCPUs (AMD EPYC).", "RPBE relaxation of an element's crystal in our DFT code, 3 runs (1 to 2 atoms): 6 to 8 s each on 8 vCPUs (AMD EPYC)."]}